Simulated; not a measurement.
{"formula": "CdO", "space_group": "Pm-3m", "property": "Seebeck coefficient against doping and temperature", "of": {"carriers": "holes"}, "method": {"name": "Boltzmann equation at a constant relaxation time, on HSE06's bands with spin–orbit coupling, as our own script fitted them to its levels and r²SCAN's", "program": "The DFT code and BoltzTraP2 26.3.1", "known_error": "In our tests on five undoped semimetals at 300 K, it had the wrong sign in two, and missed the measured coefficients by 8 to 79 μV/K, while it gave another, Fe₂VAl, a false gap of about 1 eV. In later tests with the DFT code on ScAs and WSi₂, whose bands overlap by over 1 eV, it had the right signs, and missed their small coefficients by up to 7 μV/K. Our only test on a doped crystal whose bands overlap by over 0.1 eV in r²SCAN was Cu₃SbSe₄, which is really a semiconductor, and there it missed measured coefficients by up to 370 μV/K."}, "notes": ["Each mass is that of one parabolic band with as many holes and the same conductivity or Seebeck coefficient. Those are of the holes alone, and count the undoped crystal's own among them.", "While one sign of carrier conducts, the coefficient depends on how the relaxation time changes with energy, and not on its length. The second set of values has scattering in proportion to the density of states, which in doped crystals missed measurements by more, nearly always falling short, and sometimes had the wrong sign. Among undoped semimetals it had the measured sign in CoSi, NbP, NbAs, TaAs and ScAs, but on r²SCAN's bands not in Fe₂VAl.", "Doping only moves the Fermi level in the static crystal's bands, which is crude at 10²¹ per cm³. Phonon drag and polarons are left out, and whether the crystal can be so doped or so heated isn't calculated."], "caution": "Some of these results are doubtful; see the notes after them.", "structure": {"cell": {"a": 2.889}, "sites": [["Cd", "1a", 0, 0, 0], ["O", "1b", 0.5, 0.5, 0.5]], "relaxed_in": "r²SCAN", "starting_structure": "a calculated one from the Materials Cloud three-dimensional crystals database, as copied in the data set Massive Atomic Diversity"}, "values": {"net_doping_per_cm3": [1e+18, 1e+19, 1e+20, 1e+21], "seebeck_coefficient_microvolt_per_K": {"300 K": [1, 6, 39, 98], "600 K": [-9, -5, 34, 146], "900 K": [-15, -12, 18, 159]}, "seebeck_coefficient_with_scattering_by_density_of_states_microvolt_per_K": {"300 K": [-67, -76, -138, -224], "600 K": [-35, -38, -63, -177], "900 K": [-28, -29, -42, -117]}, "conductivity_over_relaxation_time_1e18_per_ohm_m_s": {"300 K": [8.5, 8.4, 9.0, 20], "600 K": [12, 11, 11, 21], "900 K": [15, 15, 15, 22]}, "undoped_seebeck_coefficient_microvolt_per_K": {"300 K": 1, "600 K": -9, "900 K": -16}, "undoped_seebeck_coefficient_with_scattering_by_density_of_states_microvolt_per_K": {"300 K": -66, "600 K": -35, "900 K": -27}, "undoped_conductivity_over_relaxation_time_1e18_per_ohm_m_s": {"300 K": 8.5, "600 K": 12, "900 K": 15}, "undoped_carriers_of_each_sign_per_cm3": {"300 K": 3.4e+19, "600 K": 5.1e+19, "900 K": 7.6e+19}, "fermi_level_below_the_valence_band_top_eV": {"300 K": [-0.03, -0.02, 0.01, 0.09], "600 K": [-0.12, -0.11, -0.06, 0.05], "900 K": [-0.22, -0.21, -0.16, 0.0]}, "conductivity_mass_in_electron_masses": {"300 K": [1.6, 1.6, 1.7, 1.9], "600 K": [1.8, 1.8, 1.9, 1.9], "900 K": [2.0, 2.0, 2.0, 2.0]}, "seebeck_mass_in_electron_masses": {"300 K": [3.6, 3.6, 3.9, 5.6], "600 K": [5.5, 5.5, 5.6, 6.1], "900 K": [6.4, 6.4, 6.4, 6.6]}, "highest_power_factor_over_relaxation_time_1e10_W_per_m_K2_s": {"300 K": 19, "600 K": 45, "900 K": 55}, "doping_at_that_power_factor_per_cm3": {"300 K": 1e+21, "600 K": 1e+21, "900 K": 1e+21}, "seebeck_coefficient_at_that_power_factor_microvolt_per_K": {"300 K": 98, "600 K": 146, "900 K": 159}, "overlap_of_these_bands_eV": 0.38}, "ground_state": {"method": "r²SCAN", "program": "dft", "energy_above_hull_meV_per_atom": 424, "magnetic_order": "none"}, "notes_on_the_results": {"notes": ["The bands are r²SCAN's, corrected by a fit to HSE06's own levels at 68 k-points. Near the edges the fit misses a point that is left out of it by about 5 meV, on average.", "The bands have an overlap of 0.38 eV, against an overlap of 0.96 eV in r²SCAN with spin–orbit coupling. A narrow gap or an overlap can change much with the method, and these results with it.", "Within 0.3 eV of their top, the valence bands have maxima at X (3 valleys) and at X (3 valleys, 0.08 eV lower). Valleys with a barrier of under 15 meV between them count as one.", "BoltzTraP2 interpolated the bands from 461 k-points that symmetry leaves distinct, and misses further points in and around the overlap by about 1 meV.", "If the real crystal has a gap, even HSE06 may leave it too narrow or closed, since the structure was relaxed without one, which can move the bonds that set it.", "The undoped crystal's own electrons and holes change the coefficient by 10 μV/K or more up to 10²¹ per cm³ at 300 K, up to 10²¹ at 600 K and up to 10²¹ at 900 K, and the second set's often at heavier doping and lower temperature too. Those values, of which some even have their sign reversed, hang on the overlap, and on giving electrons and holes the same relaxation time.", "The undoped values hang on the overlap, and the coefficient above all on the assumption that electrons and holes have the same relaxation time. At 300 K the two sets disagree even in its sign, so the bands alone don't settle it.", "The highest power factor is sought among the dopings of 10¹⁷ to 10²¹ per cm³ that give the coefficient the carriers' own sign, and leave the Fermi level within 0.5 eV of the overlap. At 300, 600 and 900 K it is still rising at one of those limits. At 300 K its coefficient is under 100 μV/K in size, so the carriers' own conduction of heat would leave a poor thermoelectric.", "The remaining notes are on the crystal's structure and ground state.", "The crystal lies 424 meV per atom above another structure of this formula, a measured one (COD 9006671) in space group Fm-3m."]}, "run_times": {"this_property": ["r²SCAN+SOC single point with band energies, 7 runs (2 atoms, 2,048 k-points): from 6 s (bands at 20 k-points) to 11 s (bands at 246 k-points) on 4 vCPUs (AMD EPYC), summing to 58 s.", "Gaussian-process model of a hybrid's correction to the bands, 3 runs: 2 to 3 s each on 4 vCPUs (AMD EPYC), summing to 7 s.", "HSE06+SOC single point with band energies, 2 runs (2 atoms, 7×7×7 k-mesh, light settings): 10 s (bands at 28 k-points) and 10 s (bands at 20 k-points) on 16 vCPUs.", "BoltzTraP2, band interpolation and Boltzmann transport (2 atoms, 4 bands, 461 irreducible k-points): 46 s on 4 vCPUs (AMD EPYC).", "BoltzTraP2, band interpolation and search for valleys (2 atoms, 4 bands, 461 irreducible k-points): 46 s on 4 vCPUs (AMD EPYC).", "Together these used 16 vCPU-minutes."]}}